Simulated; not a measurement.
{"formula": "Ba2YGaTe5", "space_group": "Cmc2_1", "property": "Raman spectrum", "method": {"name": "harmonic modes at Γ, from force constants by displacements in r²SCAN+rVV10, and Born charges and Raman tensors by perturbation theory in r²SCAN, with Placzek's formula for a powder's areas at 532 nm and 300 K, off resonance", "program": "The DFT code, with our own scripts for the modes, their symmetries and their areas", "known_error": "In our tests on 40 insulators, half of 110 measured Raman lines were met within 1.4%, and nine in ten within 7%."}, "notes": ["Strongest means of largest area. Widths aren't calculated, and a narrow line may stand taller.", "Only a few kinds of bond are examined in naming a mode's motion, so it may also stretch others.", "Polar modes are given at their transverse frequencies, with only the Raman area that is scattered within about 15 cm⁻¹ of those. Their longitudinal and oblique waves scatter at other frequencies, and are left out of the lines, the total and the shares.", "Stability away from Γ wasn't calculated.", "The values leave out spin–orbit coupling.", "The remaining notes are on the crystal's structure and ground state.", "Without spin–orbit coupling, a narrow gap in r²SCAN+rVV10 of a compound of Sb, Te, Hg or Tl can be too wide as well as too narrow.", "With spin–orbit coupling a gap in r²SCAN+rVV10 is usually too narrow, so it needn't be nearer the real one than the gap without."], "caution": "Some of these results are doubtful; see the notes after them.", "structure": {"cell": {"a": 4.467, "b": 20.16, "c": 14.149}, "sites": [["Ba", "4a", 0, 0.1215, 0], ["Ba", "4a", 0, 0.1268, 0.3612], ["Y", "4a", 0, 0.204, 0.6625], ["Ga", "4a", 0, 0.4405, 0.2609], ["Te", "4a", 0, 0.0439, 0.653], ["Te", "4a", 0, 0.2969, 0.0175], ["Te", "4a", 0, 0.3126, 0.3168], ["Te", "4a", 0, 0.3518, 0.6795], ["Te", "4a", 0, 0.4984, 0.9207]], "relaxed_in": "r²SCAN+rVV10", "starting_structure": "a measured one from the Crystallography Open Database"}, "values": {"lines_allowed_by_symmetry": 51, "strongest_line_cm-1": null, "strongest_line_percent_of_area": null, "strongest_line_efficiency_1e-9_per_cm_per_sr": null, "total_efficiency_1e-9_per_cm_per_sr": null, "lines": [{"frequency_cm-1": 22, "symmetry": "A1", "area_percent_of_strongest": null, "kinetic_energy_and_motion": "Te 63%, Ba 25%"}, {"frequency_cm-1": 33, "symmetry": "A1", "area_percent_of_strongest": null, "kinetic_energy_and_motion": "Te 56%, Ba 28%"}, {"frequency_cm-1": 34, "symmetry": "B2", "area_percent_of_strongest": null, "kinetic_energy_and_motion": "Te 45%, Ba 43%"}, {"frequency_cm-1": 41, "symmetry": "A2", "area_percent_of_strongest": null, "kinetic_energy_and_motion": "Te 66%, Y 17%"}, {"frequency_cm-1": 42, "symmetry": "B2", "area_percent_of_strongest": null, "kinetic_energy_and_motion": "Te 70%, Ba 15%"}, {"frequency_cm-1": 47, "symmetry": "A1", "area_percent_of_strongest": null, "kinetic_energy_and_motion": "Te 61%, Ba 26%"}, {"frequency_cm-1": 48, "symmetry": "A2", "area_percent_of_strongest": null, "kinetic_energy_and_motion": "Te 56%, Ba 27%"}, {"frequency_cm-1": 51, "symmetry": "B1", "area_percent_of_strongest": null, "kinetic_energy_and_motion": "Te 59%, Ga 26%, Ba 15%"}, {"frequency_cm-1": 54, "symmetry": "A2", "area_percent_of_strongest": null, "kinetic_energy_and_motion": "Ba 53%, Te 45%"}, {"frequency_cm-1": 56, "symmetry": "B1", "area_percent_of_strongest": null, "kinetic_energy_and_motion": "Te 68%, Y 21%"}, {"frequency_cm-1": 57, "symmetry": "B2", "area_percent_of_strongest": null, "kinetic_energy_and_motion": "Te 55%, Ba 32%"}, {"frequency_cm-1": 59, "symmetry": "A1", "area_percent_of_strongest": null, "kinetic_energy_and_motion": "Te 71%, Ba 19%"}, {"frequency_cm-1": 60, "symmetry": "B2", "area_percent_of_strongest": null, "kinetic_energy_and_motion": "Te 50%, Ba 40%"}, {"frequency_cm-1": 62, "symmetry": "A2", "area_percent_of_strongest": null, "kinetic_energy_and_motion": "Te 60%, Ba 20%"}, {"frequency_cm-1": 67, "symmetry": "B2", "area_percent_of_strongest": null, "kinetic_energy_and_motion": "Te 63%, Ga 22%"}, {"frequency_cm-1": 67, "symmetry": "A1", "area_percent_of_strongest": null, "kinetic_energy_and_motion": "Te 41%, Ba 34%, Ga 18%"}, {"frequency_cm-1": 75, "symmetry": "B2", "area_percent_of_strongest": null, "kinetic_energy_and_motion": "Te 59%, Ba 36%"}, {"frequency_cm-1": 77, "symmetry": "B1", "area_percent_of_strongest": null, "kinetic_energy_and_motion": "Ba 79%, Te 21%"}, {"frequency_cm-1": 81, "symmetry": "A1", "area_percent_of_strongest": null, "kinetic_energy_and_motion": "Ba 60%, Te 34%"}, {"frequency_cm-1": 84, "symmetry": "B1", "area_percent_of_strongest": null, "kinetic_energy_and_motion": "Te 96%"}, {"frequency_cm-1": 86, "symmetry": "B2", "area_percent_of_strongest": null, "kinetic_energy_and_motion": "Te 55%, Ba 45%"}, {"frequency_cm-1": 89, "symmetry": "A2", "area_percent_of_strongest": null, "kinetic_energy_and_motion": "Te 90%"}, {"frequency_cm-1": 89, "symmetry": "A1", "area_percent_of_strongest": null, "kinetic_energy_and_motion": "Te 64%, Ba 31%"}, {"frequency_cm-1": 92, "symmetry": "A1", "area_percent_of_strongest": null, "kinetic_energy_and_motion": "Te 73%, Ba 23%"}, {"frequency_cm-1": 93, "symmetry": "B2", "area_percent_of_strongest": null, "kinetic_energy_and_motion": "Te 67%, Ba 28%"}, {"frequency_cm-1": 97, "symmetry": "B1", "area_percent_of_strongest": null, "kinetic_energy_and_motion": "Te 76%, Ba 17%"}, {"frequency_cm-1": 100, "symmetry": "B2", "area_percent_of_strongest": null, "kinetic_energy_and_motion": "Te 63%, Ba 33%"}, {"frequency_cm-1": 101, "symmetry": "A1", "area_percent_of_strongest": null, "kinetic_energy_and_motion": "Ba 53%, Te 45%"}, {"frequency_cm-1": 101, "symmetry": "A2", "area_percent_of_strongest": null, "kinetic_energy_and_motion": "Te 57%, Ba 43%"}, {"frequency_cm-1": 106, "symmetry": "A2", "area_percent_of_strongest": null, "kinetic_energy_and_motion": "Te 50%, Ba 45%"}, {"frequency_cm-1": 109, "symmetry": "B1", "area_percent_of_strongest": null, "kinetic_energy_and_motion": "Ba 49%, Te 48%"}, {"frequency_cm-1": 113, "symmetry": "B2", "area_percent_of_strongest": null, "kinetic_energy_and_motion": "Te 71%, Ba 27%"}, {"frequency_cm-1": 114, "symmetry": "A1", "area_percent_of_strongest": null, "kinetic_energy_and_motion": "Te 79%, Ba 20%"}, {"frequency_cm-1": 118, "symmetry": "A1", "area_percent_of_strongest": null, "kinetic_energy_and_motion": "Te 60%, Ba 39%"}, {"frequency_cm-1": 120, "symmetry": "B2", "area_percent_of_strongest": null, "kinetic_energy_and_motion": "Te 64%, Ba 34%"}, {"frequency_cm-1": 123, "symmetry": "A1", "area_percent_of_strongest": null, "kinetic_energy_and_motion": "Te 89%"}, {"frequency_cm-1": 126, "symmetry": "B2", "area_percent_of_strongest": null, "kinetic_energy_and_motion": "Te 90%"}, {"frequency_cm-1": 128, "symmetry": "A1", "area_percent_of_strongest": null, "kinetic_energy_and_motion": "Te 97%"}, {"frequency_cm-1": 133, "symmetry": "B2", "area_percent_of_strongest": null, "kinetic_energy_and_motion": "Te 75%, Ba 24%"}, {"frequency_cm-1": 136, "symmetry": "B1", "area_percent_of_strongest": null, "kinetic_energy_and_motion": "Y 61%, Te 37%"}, {"frequency_cm-1": 136, "symmetry": "A2", "area_percent_of_strongest": null, "kinetic_energy_and_motion": "Y 60%, Te 38%"}, {"frequency_cm-1": 150, "symmetry": "A2", "area_percent_of_strongest": null, "kinetic_energy_and_motion": "Ga 62%, Te 38%; stretches Ga–Te"}, {"frequency_cm-1": 151, "symmetry": "B1", "area_percent_of_strongest": null, "kinetic_energy_and_motion": "Ga 64%, Te 35%; stretches Ga–Te"}, {"frequency_cm-1": 156, "symmetry": "B2", "area_percent_of_strongest": null, "kinetic_energy_and_motion": "Y 57%, Te 32%"}, {"frequency_cm-1": 156, "symmetry": "A1", "area_percent_of_strongest": null, "kinetic_energy_and_motion": "Y 65%, Te 29%"}, {"frequency_cm-1": 158, "symmetry": "B2", "area_percent_of_strongest": null, "kinetic_energy_and_motion": "Y 41%, Te 30%, Ga 28%"}, {"frequency_cm-1": 159, "symmetry": "A1", "area_percent_of_strongest": null, "kinetic_energy_and_motion": "Y 56%, Te 27%"}, {"frequency_cm-1": 184, "symmetry": "A1", "area_percent_of_strongest": null, "kinetic_energy_and_motion": "Ga 47%, Te 27%, Y 25%; stretches Ga–Te"}, {"frequency_cm-1": 192, "symmetry": "B2", "area_percent_of_strongest": null, "kinetic_energy_and_motion": "Y 42%, Ga 30%, Te 26%"}, {"frequency_cm-1": 227, "symmetry": "A1", "area_percent_of_strongest": null, "kinetic_energy_and_motion": "Ga 75%, Te 24%; stretches Ga–Te"}, {"frequency_cm-1": 233, "symmetry": "B2", "area_percent_of_strongest": null, "kinetic_energy_and_motion": "Ga 74%, Te 25%; stretches Ga–Te"}], "optical_modes_by_where_symmetry_allows_them": {"Raman": "9A2", "Raman and infrared": "17A1 + 8B1 + 17B2"}, "mean_electronic_permittivity": 7.57}, "ground_state": {"method": "r²SCAN+rVV10", "program": "dft", "energy_above_hull_meV_per_atom": 0, "magnetic_order": "none"}, "notes_on_the_results": {"notes": ["In r²SCAN+rVV10 the least direct gap is only 0.70 eV, just under our limit of 0.7 eV, below which a response of third order depends strongly on the gap, and may not be converged. So the lines' areas are unsettled, and nothing that rests on them counts as a value.", "Its lines under 50 cm⁻¹ aren't counted among the strongest, in the shares or in the efficiencies. They lie close to the laser's own line, and their areas go nearly as the inverse square of an unsure frequency. As calculated, and in percent of the strongest line above 50 cm⁻¹, those areas are 10 at 22, 2 at 33, 2 at 34, under 1 at 41, 16 at 42, 10 at 47 and 9 at 48 cm⁻¹.", "By the unsettled areas, the line of largest area above 50 cm⁻¹, at 128 cm⁻¹ and of symmetry A1, has an efficiency of 4954 × 10⁻⁹ per cm and steradian, and 28% of the area of all the transverse lines above 50 cm⁻¹. Together, they have 17453 × 10⁻⁹ per cm and steradian.", "In the vibration at 128 cm⁻¹, with the largest move of an atom taken as 0.1 Å, the first-order changes of length include +0.06 to +0.09 Å for Ga–Te (2.58 to 2.72 Å long, and changing most at 2.70), 0.00 to +0.03 Å for Y–Te (2.99 to 3.23 Å long, and changing most at 3.23) and −0.08 to +0.05 Å for Ba–Te (3.42 to 3.97 Å long, and changing most at 3.97).", "For the three strongest lines above 50 cm⁻¹ by the unsettled areas, the sites with at least 15% of the kinetic energy are: Te1 (35%), Te5 (33%) and Te3 (27%) in the A1 line at 128 cm⁻¹; Ga (75%) and Te5 (18%) in the A1 line at 227 cm⁻¹; Te5 (50%), Te4 (19%) and Ba1 (15%) in the A1 line at 114 cm⁻¹. An element's sites are numbered in the structure's order.", "With a least direct gap of only 0.70 eV in r²SCAN+rVV10, the Raman strengths are rough, and in our test a gap of 1.2 eV gave ZnO the wrong strongest line. They grow fast as a gap narrows, so any error in the gap shows in them, and a laser of 2.33 eV that is near the real gap, or above it, gives other strengths, by resonance."]}, "run_times": {"this_property": ["r²SCAN+rVV10 finite-difference Γ-point phonons with their ground state (18 atoms, 81 k-points): 27 s on one H100 GPU.", "r²SCAN DFPT permittivity and Born charges with their ground state (18 atoms, 81 k-points, further k-points of its own for the field's response): 3.2 min on 16 vCPUs (AMD EPYC).", "r²SCAN DFPT Raman tensors and χ⁽²⁾ with their ground state (18 atoms, 50 k-points, 300-point k-mesh for the density and further k-points of its own for the field's response): 31 min on 16 vCPUs (AMD EPYC).", "Together these used 9.1 vCPU-hours and 27 s of an H100."]}}